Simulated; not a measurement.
{"formula": "Mo3NiRh4", "space_group": "I4/mmm", "property": "relaxed structure and formation energy", "method": {"name": "r²SCAN", "program": "dft", "known_error": "On alloys and other crystals with few anions or none in our tests, it missed measured formation enthalpies by 0.05 eV per atom and volumes by 1.5% on average. Its competing phases and elements may have used any of our builds. Put on one zero, their energies agreed within 0.13 meV per atom in nine of ten, but about one magnetic run in fifty ended in another state."}, "notes": ["A learned potential took the relaxation's first steps, and DFT finished it. No distortion of lower symmetry was looked for, except any that an order of spins or orbitals brings, so the crystal may be unstable against one.", "The hull is built from a list of measured and predicted phases of these elements, in the same method. Most of those were relaxed by a learned potential and then loosely by DFT, which in a few left the potential's cell as it was.", "In our tests the cohesive energies of 22 transition metals missed by 0.4 eV per atom on average, and a compound carries its elements' errors in proportion.", "The states at the Fermi level are averaged over about 0.1 eV.", "A label such as Mo1 counts that element's sites, in the structure's order.", "The formation energy is relative to bcc Mo, ferromagnetic fcc Ni and fcc Rh.", "Our list of phases has no other structure of this formula, so none was compared."], "structure": {"cell": {"a": 3.832, "c": 15.154}, "sites": [["Mo", "2a", 0, 0, 0], ["Mo", "4e", 0, 0, 0.2538], ["Ni", "2b", 0, 0, 0.5], ["Rh", "8g", 0, 0.5, 0.1206]], "relaxed_in": "r²SCAN", "before_relaxation": {"source": "a calculated one from the Alexandria database", "space_group": "I4/mmm", "cell": {"a": 3.877, "c": 15.261}, "sites": [["Mo", "2a", 0, 0, 0], ["Mo", "4e", 0, 0, 0.2534], ["Ni", "2b", 0, 0, 0.5], ["Rh", "8g", 0, 0.5, 0.1213]]}}, "values": {"formation_energy_eV_per_atom": -0.157, "energy_above_hull_meV_per_atom": 45, "cohesive_energy_eV_per_atom": 5.57, "band_gap_eV": 0.0, "states_at_fermi_level_per_eV_per_atom": 0.71, "unenhanced_sommerfeld_coefficient_mJ_per_K2_per_mol_of_atoms": 1.68, "density_g_per_cm3": 11.32, "volume_Å3_per_atom": 13.91, "magnetic_order": "none", "dimensions_of_bonding": 3, "is_polar": false, "nearest_neighbours_Å": {"Mo–Rh": 2.65, "Ni–Rh": 2.65}, "neighbours": {"Mo1": "8 Rh at 2.65 Å and 4 Ni at 2.71 Å [cuboctahedron]", "Mo2": "8 Rh (4 at 2.70 and 4 at 2.78 Å) and 4 Mo at 2.71 Å [cuboctahedron]", "Ni": "8 Rh at 2.65 Å and 4 Mo at 2.71 Å [cuboctahedron]", "Rh": "6 Mo (2 at 2.65, 2 at 2.70 and 2 at 2.78 Å), 2 Ni at 2.65 Å and 4 Rh at 2.71 Å [cuboctahedron]"}, "shortest_distances_of_other_pairs_Å": {"Ni–Ni": 3.83}, "lowest_mixture_of_other_formulas": [{"formula": "MoRh2", "space_group": "Pnma", "share_of_atoms": 0.656, "formation_energy_eV_per_atom": -0.256, "structure_is_from": "Alexandria"}, {"formula": "MoNi2Rh", "space_group": "Pnma", "share_of_atoms": 0.25, "formation_energy_eV_per_atom": -0.133, "structure_is_by_analogy": true}, {"formula": "Mo", "share_of_atoms": 0.094}], "energy_above_that_mixture_meV_per_atom": 45}, "notes_on_the_results": {"notes": ["No lower state came from starting with parallel or opposed spins."]}, "run_times": {"relaxation_and_ground_state": ["The learned potential PET-OMat, first guess at the structure, which DFT may not use (8 atoms): 7 s on 4 vCPUs (AMD EPYC).", "r²SCAN single point, 9 runs: from 13 s (8 atoms, 400 k-points, light settings) to 61 s (16 atoms, 196 k-points, spin-polarised, light settings) on 4 vCPUs (Intel Xeon), summing to 3.6 min.", "r²SCAN single point, 2 runs (16 atoms, spin-polarised, light settings): 34 s (200 k-points) and 45 s (288 k-points) on 16 vCPUs (Intel Xeon).", "r²SCAN relaxation (8 atoms, 400 k-points, 5 steps): 26 s on 4 vCPUs (Intel Xeon).", "r²SCAN single point with band energies (8 atoms, 400 k-points, bands at 172 k-points): 35 s on 4 vCPUs (Intel Xeon).", "Together these used 40 vCPU-minutes."]}}